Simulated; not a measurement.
{"formula": "Ca2Rh5InSi2", "space_group": "P4/mbm", "property": "orbital make-up of the electronic states", "method": {"name": "r²SCAN, with Löwdin's projections of the states", "program": "our DFT code", "known_error": "In our tests on 61 crystals, our DFT code and VASP agreed within 0.05 eV on a centre and 1 point on a share nine times in ten, but another choice of orbitals often changes a share by 10 to 60% of itself, and typically moves a centre by 0.1 eV, or by 0.3 for an early metal's d and 0.7 for a metal's p."}, "notes": ["Our DFT code projects the states on free atoms' orbitals, made orthogonal by Löwdin's method, and our own script averages over energy, so counts and shares are approximate.", "A shell's centre is the mean energy of the middle 80% of its filled states, over all its element's atoms, and its marks are the means around their 10% and 90% points. Its count includes its share of the bonds, so a formally empty shell has one too.", "Energies are from the Fermi level, and states are counted down to −12 eV, or −17 for In 5s, In 5p and Si 3p. A shell may have gaps between its marks, so its centre is a mean and needn't be a level. Weight in a distant band can pull a mark far out, and the centre too.", "Densities of states are of both spins, and are converged to about 5%, except beside narrow peaks and in dips. Those at the Fermi level are averaged over about 0.1 eV, so beside a steep edge they take in its tail.", "The rest of the states lies in shells that aren't named, such as most elements' outer s, or in no orbital, as between the atoms. Most metals' empty p shells aren't projected on, so their neighbours' counts and shares take in part of that weight.", "The empty d shell of Ca is projected on for the shares, and not for the counts.", "The d shell of Ca is wide enough to take in part of the neighbours' states, so its weight at the Fermi level can be too high.", "These states are calculated without spin–orbit coupling, which would split In 5p."], "values": {"filled_shells": {"Rh 4d": {"electrons_per_atom": 8.6, "centre_eV": -2.57, "lower_mark_eV": -4.7, "upper_mark_eV": -1.2}, "In 5s": {"electrons_per_atom": 1.1, "centre_eV": -6.22, "lower_mark_eV": -7.4, "upper_mark_eV": -3.6}, "In 5p": {"electrons_per_atom": 2.3, "centre_eV": -2.87, "lower_mark_eV": -5.8, "upper_mark_eV": -0.7}, "Si 3p": {"electrons_per_atom": 2.8, "centre_eV": -4.19, "lower_mark_eV": -5.9, "upper_mark_eV": -1.2}}, "states_at_the_fermi_level_per_eV_per_atom": 0.35, "mean_states_per_eV_per_atom_in_ranges_from_the_fermi_level": {"−1.5 to 0 eV": 0.65, "−0.3 to 0 eV": 0.31, "0 to 0.3 eV": 0.28, "0 to 1.5 eV": 0.36}, "shares_at_the_fermi_level_percent": {"Rh 4d": 58, "In 5p": 11, "Si 3p": 11, "Ca 3d": 8, "In 5s": 1, "the rest": 12}, "states_at_the_fermi_level_per_eV_per_atom_of_its_element": {"Ca 3d": 0.14, "Rh 4d": 0.4, "In 5s": 0.025, "In 5p": 0.37, "Si 3p": 0.18}}, "structure": {"cell": {"a": 9.995, "c": 3.311}, "sites": [["Ca", "4g", 0.1743, 0.6743, 0], ["Rh", "2c", 0, 0.5, 0.5], ["Rh", "8j", 0.0694, 0.217, 0.5], ["In", "2a", 0, 0, 0], ["Si", "4g", 0.376, 0.876, 0]], "relaxed_in": "r²SCAN", "starting_structure": "a calculated one from the Alexandria database"}, "ground_state": {"method": "r²SCAN", "program": "our DFT code", "energy_above_hull_meV_per_atom": 0, "magnetic_order": "none"}, "notes_on_the_results": {"notes": ["Within 1.5 eV of the Fermi level the density of states, per eV and atom and averaged over about 0.1 eV, is highest (1.46) at −1.35 eV. Within 1.5 eV of the Fermi level it is lowest (0.20) at +0.35 eV."]}, "run_times": {"this_property": ["Our DFT code, r²SCAN single point with density of states, 2 runs (20 atoms, 176 k-points, 980-point k-mesh for the density of states): 33 to 62 s each on 16 vCPUs.", "Of these, the runs added for the analysis of the shells (methods run: r²SCAN) used 8.8 vCPU-minutes.", "Of these, the runs added for the analysis of the Fermi level (methods run: r²SCAN) used 17 vCPU-minutes.", "A calculation may also rest on runs that weren't added for it."]}}